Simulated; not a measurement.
{"what": "Modifying a surface, as before an etch: H replaced by Cl, on Si(100)-(2×1), with one H on each dimer atom", "coverage": "2 exchanges in the cell, which is 1.7 per nm², or 1/4 for each (1×1) cell of the unreconstructed face", "series": "The coverage changes, through 1, 2, 4, 6 and 8 in the cell.", "method": "Plane-wave PAW DFT in our DFT code, with a smooth cutoff centred on 570 eV, a Γ-centred 3×3 mesh, a dipole correction, and Gaussian smearing of 0.02 eV, extrapolated to zero. Slabs and gases were relaxed in r²SCAN+rVV10. RPBE, rev-vdW-DF2 and HSE06 are single points on the r²SCAN+rVV10 structures and lattice, and of those only rev-vdW-DF2 has dispersion. The cell keeps the untreated lattice, so a modified layer can be strained. Energies have no zero-point, thermal or spin–orbit terms, and none is a barrier. Each slab's energy had a search for lower electronic states, spin-polarised ones included (a lighter one in HSE06). Each gas is the lowest of a few shapes, in each functional's own lowest spin, which needn't be the measured ground state.", "starting_surface": "H₂₄Si₅₆, over 118.2 Å². The slab was cut from the bulk crystal, with 7 atomic layers and an H-capped back. The lowest 2 layers and their H are held. This is the flat monohydride, whereas a wafer that was last cleaned in HF is rougher and richer in H.", "search": "Basin hopping with short anneals, on the learned potentials PET-MAD-XS and PET-MAD-S (1.6), which have no spin, tried 5,462 structures, with the added atoms on the surface, in its bonds and beneath it. The lowest structures on like materials and with other added elements were also tried here, first on a learned potential. The surface's own atoms could move, but none was added or lost beyond the exchange, which fixes only the net composition. A structure didn't count if a molecule had come off (but for a hydride that hydrogen bonds hold), if two like added atoms had bonded, if one lay among the held atoms, or if it stood over 6 Å above the starting top. DFT calculated 4 of them and relaxed 3, with PET-MAD-S choosing the optimiser's steps. The lowest in this cell needn't be the real surface's form, nor one that it can reach.", "known_errors": "This kind's check against measurements passed for structures, and missed for energies and levels. In r²SCAN+rVV10, 25 bond lengths of adatoms on metals, Si and Ge were off by a mean 1.3% (0.03 Å), and the commonest site was right in all 30 layers, though for I on Ni(100) the lowest structure was a rebuilt one, and not the measured overlayer. It overbound H, O, Cl and I on metals by a mean 12% of the bond to the free atom (0.41 eV in 14 cases, against a mark of 8%), and by 28% in the four with a halogen. On those 14, rev-vdW-DF2 erred by 12% and RPBE by 5%. They take the lowest calculated coverage, which can be below the measured one. In r²SCAN+rVV10, eight changes of a work function, ionisation energy or electron affinity were off by a mean 38% (0.51 eV, against a mark of 25%), and 11 of 12 measured signs were right. The largest error was 87% (2.6 eV), for O on diamond, where the search found a rebuilt layer that the real surface needn't have. No binding energy was checked on a semiconductor. Against nine measured enthalpies of reactions among main-group gases, the bare electronic energies were off by a mean 2% (0.16 eV) in r²SCAN+rVV10, 8% in RPBE, 5% in rev-vdW-DF2 and 2% in HSE06. Against four of tungsten's fluorides, which also lack spin–orbit coupling, r²SCAN+rVV10 overbound by a mean 7% (0.9 eV). Removal energies haven't been checked against measurements, and aren't etch rates. They can jump by several eV between coverages, with how well the hole heals. Of about 1,600 whose remaining atoms another calculation also reached, a fifth were over 10% lower with the rest in its lowest known form. RPBE's removal energies can be far below the others'. In one test each on Si, TiN and HfO₂, relaxing the slabs in RPBE at its own volume raised them by 1, 5 and 19% (up to 0.65 eV), which closed under a fifth of that difference. A second search, twice as hard and from another seed, ended over 0.05 eV a cell above or below the first in 3 of 78 plain overlayers, and in 33 of 76 rebuilt layers. Those 33 differed by a median 3% of the mean reaction energy (0.04 eV), and four by over 10%. On the same structures and one k-point, VASP differed from our DFT code by a mean 0.7% in both 173 reaction energies (0.01 eV) and 100 removal energies (0.03 eV).", "lowest_structure_in_r²SCAN+rVV10": "The added atoms lie on the surface, and break none of its back bonds.", "reaction_energies_eV (negative is downhill)": [{"reaction": "H(surface) + HCl(g) → Cl(surface) + H₂(g)", "mean_from_the_starting_surface": {"r²SCAN+rVV10": -0.85, "RPBE": -0.64, "rev-vdW-DF2": -0.85, "HSE06": -0.65}, "methods_on_its_sign": "they agree", "mean_from_1_to_2_in_the_cell": {"r²SCAN+rVV10": -0.85, "RPBE": -0.64, "rev-vdW-DF2": -0.85, "HSE06": -0.65}}, {"reaction": "H(surface) + 1/2 Cl₂(g) → Cl(surface) + 1/2 H₂(g)", "mean_from_the_starting_surface": {"r²SCAN+rVV10": -1.81, "RPBE": -1.55, "rev-vdW-DF2": -1.71, "HSE06": -1.63}, "methods_on_its_sign": "they agree"}], "taking_off_an_atom": {"about": "The energy to take one atom of the surface into the gas, alone or with ligands from within 5 Å. PET-MAD-S ranked up to 12 unlike atoms that have enough within that reach, mostly with only their own and the nearest others, and DFT relaxed what the easiest of those left behind. That had no further search, so each value is an upper bound on its reaction's energy in this cell. A lone atom was taken from a modified site. Bonds and moves are net changes, since a like atom can drop into the hole. Only these products were tried.", "from_this_surface": [{"leaves_as": "SiCl(g)", "its_unpaired_electrons_in_r²SCAN+rVV10": 1, "energy_eV": {"r²SCAN+rVV10": 6.25, "RPBE": 5.24, "rev-vdW-DF2": 5.78, "HSE06": 6.11}, "methods_on_the_sign": "they agree", "bonds_cut": {"Si–Si": 3}, "its_ligands": "It had 1 of its 1 ligand already.", "atoms_tried": 3, "largest_move_of_the_rest_Å": 1.07}, {"leaves_as": "SiCl₂(g)", "its_unpaired_electrons_in_r²SCAN+rVV10": 0, "energy_eV": {"r²SCAN+rVV10": 5.74, "RPBE": 4.38, "rev-vdW-DF2": 5.02, "HSE06": 5.42}, "methods_on_the_sign": "they agree", "bonds_cut": {"Si–Si": 3, "Si–Cl": 1}, "its_ligands": "It had 1 of its 2 ligands, and took 1 from other atoms.", "atoms_tried": 1, "largest_move_of_the_rest_Å": 0.39}], "from_the_starting_surface": [{"leaves_as": "SiH(g)", "its_unpaired_electrons_in_r²SCAN+rVV10": 1, "energy_eV": {"r²SCAN+rVV10": 6.92, "RPBE": 6.04, "rev-vdW-DF2": 6.48, "HSE06": 6.86}, "methods_on_the_sign": "they agree", "bonds_cut": {"Si–Si": 3}, "its_ligands": "It had 1 of its 1 ligand already.", "atoms_tried": 3, "largest_move_of_the_rest_Å": 1.04, "with_the_rest_in_its_lowest_known_form": {"about": "Another calculation reached a lower structure of the remaining atoms, by taking SiI off the surface with H replaced by I (1 in the cell). Getting there from this one may take several hops, which weren't calculated.", "energy_eV": {"r²SCAN+rVV10": 6.76, "RPBE": 5.9, "rev-vdW-DF2": 6.31, "HSE06": 6.73}}}]}, "the_modified_layer": {"about": "All in r²SCAN+rVV10, as means over each group. For the surface's own atoms, two numbers are the values before and after the modification. Bonds are judged by distance. A back bond joins two of the starting surface's atoms, other than H and terminal groups, and counts as broken once it's 25% longer or another atom has gone into it. ICOHP (more negative for a stronger covalent bond, and not a bond energy) and the bond order ICOBI come from our DFT code's own, still provisional projection, and compare only between bonds of the same elements. Bader's charges are left out where their basins are in doubt. Löwdin's depend on the projection, and show only trends.", "added_atoms": [{"atoms": "2 Cl, bonded to 1 Si", "height_over_those_Å": 1.95, "Bader_charge_e": -0.78, "Löwdin_charge_e": -0.23, "Cl–Si": {"length_Å": 2.077, "ICOHP_eV": -6.97, "ICOBI": 0.88}}], "lowest_and_highest_added_atom_over_the_starting_top_Å": [0.52, 0.52], "mean_distance_to_the_nearest_like_added_atom_Å": {"Cl": 3.85}, "the_surface's_atoms": [{"atoms": "2 Si, bonded to 1 Cl of the added atoms", "rise_Å": -0.04, "Bader_charge_e": [0.68, 0.65], "change_of_Löwdin_charge_e": 0.21, "back_bonds_an_atom": {"before": 3.0, "kept": 3.0}, "kept_back_bonds": {"to": "Si", "length_Å": [2.373, 2.374], "ICOHP_eV": [-5.35, -5.32], "ICOBI": [0.934, 0.883]}}], "broken_back_bonds_in_the_cell": 0}, "levels_eV": {"about": "The edges are the highest filled and lowest empty levels on the mesh, from the vacuum over the top face. The whole slab's are often states of its untreated back. They are a thin slab's, which may be surface states, and aren't the bulk's ionisation energy or electron affinity.", "edges": {"r²SCAN+rVV10": {"before": {"whole_slab": [-5.22, -3.77]}, "after": {"whole_slab": [-5.59, -4.18]}}, "HSE06": {"before": {"whole_slab": [-5.46, -3.59]}, "after": {"whole_slab": [-5.86, -4.02]}}}, "rise_of_the_vacuum_level_over_the_held_atoms'_potential": {"r²SCAN+rVV10": 0.38, "RPBE": 0.37, "rev-vdW-DF2": 0.37, "HSE06": 0.41}}, "other_structures": {"others_that_r²SCAN+rVV10_relaxed_to_within_0.01_to_0.2_eV_a_cell": 1, "some_with_other_sites_or_bonds (which needn't be the next lowest)": [{"r²SCAN+rVV10_energy_above_this_one_eV_a_cell": 0.55, "added_atoms": "2 Cl bonded to 1 Si. Broken bonds of the surface's own: 2. New ones: 2."}]}, "structure": {"about": "Relaxed in r²SCAN+rVV10, in Cartesian Å, and without its 52 deepest atoms.", "cell": [[10.872, 0.0, 0.0], [0.0, 10.872, 0.0], [0.0, 0.0, 30.0]], "added": ["Cl 0.00 8.15 12.86", "Cl 8.15 0.00 12.85"], "others": ["H 5.31 2.84 12.34", "H 2.59 0.11 12.34", "H 8.04 5.56 12.34", "H 2.85 5.31 12.34", "H 0.12 2.58 12.34", "H 5.57 8.03 12.34", "Si 2.21 0.50 10.95", "Si 7.65 5.94 10.95", "Si 0.51 2.21 10.95", "Si 4.93 3.22 10.95", "Si 5.95 7.65 10.95", "Si 3.23 4.93 10.95", "Si 10.37 8.66 10.91", "Si 8.66 10.37 10.90", "Si 4.00 1.44 9.73", "Si 6.72 4.16 9.73", "Si 1.44 4.00 9.73", "Si 4.16 6.72 9.73", "Si 9.59 1.30 9.72", "Si 6.86 9.43 9.72", "Si 9.44 6.86 9.72", "Si 1.30 9.59 9.72", "Si 5.43 0.00 8.48", "Si 0.00 5.43 8.48", "Si 8.15 2.73 8.48", "Si 2.73 8.15 8.48"]}, "run_times": ["r²SCAN+rVV10 relaxation of the starting surface in our DFT code, with other functionals' single points (80 atoms): 309 s on 16 vCPUs (AMD EPYC).", "r²SCAN+rVV10 relaxations of a gas in our DFT code, with other functionals' single points, 6 runs (2 to 3 atoms): 29 to 682 s each on 8 vCPUs (AMD EPYC).", "relaxations with the treatment undone, on the learned potential PET-MAD-S (1.6): 124 s on 16 vCPUs (AMD EPYC).", "r²SCAN+rVV10 relaxations of the surfaces that products leave behind, in our DFT code, with other functionals' single points, 3 runs (78 atoms): 731 to 2,591 s each on 16 vCPUs (AMD EPYC, Intel Xeon).", "HSE06 single points in our DFT code, from r²SCAN+rVV10's states, 2 runs (80 atoms): 49 to 67 s each on one H200.", "a look for atoms to remove, on the learned potential PET-MAD-S (1.6): 27 s on 16 vCPUs (AMD EPYC).", "basin hopping on the learned potentials PET-MAD-XS and PET-MAD-S (1.6), 2 runs (80 atoms): 610 to 965 s each on 16 vCPUs (AMD EPYC, Intel Xeon).", "r²SCAN+rVV10 relaxations of a coverage's candidates in our DFT code, with other functionals' single points (80 atoms): 826 s on 16 vCPUs (AMD EPYC).", "relaxations with a learned potential, and not DFT, 2 runs (80 atoms): 1 s each on one shared H100."]}